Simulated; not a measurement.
{"conductor": "Nb (bcc)", "space_group": "Im-3m (229)", "shape": "a free-standing (110) film", "atoms_in_the_bare_cut's_repeat": "Nb17", "nominal_thickness_nm_at_r²SCAN's_lattice": 3.99, "series": ["The (110) films of Nb (bcc)"], "about": "The ballistic conductance counts the channels that are open along the current, with the atoms at rest. It's the most that this perfect periodic structure could pass, with ideal contacts, and isn't a resistivity: a real line conducts far less once it's longer than a mean free path, and roughness can scatter its surface's states most.", "method": "Plane-wave PAW DFT in VASP, in r²SCAN, PBEsol, RPBE and PBEsol+SOC, at 450 eV, with the datasets Nb_pv, about 15 Å of vacuum and no dipole correction. The structure is r²SCAN's, and in PBEsol and RPBE it's scaled evenly to that method's own bulk volume, without being relaxed again. PBEsol+SOC adds spin–orbit coupling to PBEsol's converged potential, without further self-consistency. The self-consistent run, which gives the work function, has a Gaussian smearing of 0.06 eV, and k-points that span 60 Å or more. In its fixed potential we took the bands and their slopes at 280 k-points in r²SCAN. Our own script then continued each level linearly across its cell of that mesh, found the chemical potential at 300 K, and averaged the number of open channels over the electrons' energies. The bulk's values are calculated likewise, along the same direction. The nominal thickness is that of a layer that holds the conductor's atoms at the bulk's mean volume for an atom. The excess energy is at 0 K, over as much of the bulk crystal as its atoms make. 1 fΩ m² is 10⁻¹⁵ Ω m², and one quantum is 77.5 µS.", "structure_found_by": "It's a flat cut through the crystal. It keeps r²SCAN's bulk lattice along its plane, in the shortest repeat. PBEsol relaxed all its atoms, both as cut and from a shaken start with no symmetry. The shaken one ended no lower, to within 6 meV, so r²SCAN then relaxed the other. Longer repeats and other packings weren't searched, so it needn't be the lowest form, and a real film might reconstruct or break up. r²SCAN's relaxation has 0.1 eV of smearing, and k-points that span 40 Å or more. With those it also tried a start with parallel moments and one with mixed signs. No moment of 0.1 μB stayed that lowers the cell by 3 meV, so the final runs start with no spin.", "tests": "Our sums gave free electrons' exact conductance within 1% in one, two and three dimensions, but they can miscount at a node or a small gap, usually upwards, unless the mesh there is very fine. Several metals' bulk conductances are within about 1% of those that a second code, our DFT code, gave by another method, and CoSi's and CuAl2's within 3%. A finer mesh moved most tested bulks' by at most about 1%. In seven films, of Cu, Ru, Mo, NiAl, MoP, CoSi and NbAs, a cutoff of 600 eV, 5 Å more vacuum, denser k-points or a finer mesh for the bands moved r²SCAN's conductance by at most 1.1%, its excess energy by 0.4% and its work function by 0.03 eV (0.7%). ", "lab_check": "The conductance hasn't been checked against measurements. The work functions missed our check, on 24 clean faces of ten elements, in films of 1.5 nm or more, against Derry, Kern and Worth's recommended values (as arXiv:1902.07811 quotes them). On average r²SCAN's were 0.28 eV (5.9%) off, PBEsol's 0.20 eV (4.2%) and RPBE's 0.41 eV (8.7%), mostly too low, where our mark was 5%. Their changes between faces were 38 to 43% off, against a mark of 35%, though about 89% had the right sign.", "doubts": ["Some of these results are doubtful; see the notes after them."], "results": {"r²SCAN": {"ballistic_conductance_along": {"[1-1-1]": {"in_quanta_of_2e2_over_h_per_nm_of_width": 77.5, "per_area_of_the_cross_section_per_fOhm_m2": 1.5, "the_bulk's_per_fOhm_m2": 1.85, "over_the_bulk's": 0.813, "quanta_with_the_chemical_potential_shifted_by_eV": {"-0.2": 82.5, "-0.1": 81.2, "+0.1": 72.3, "+0.2": 67.7}, "conductivity_over_the_bulk's_if_all_states_had_one_lifetime": 0.693}, "[001]": {"in_quanta_of_2e2_over_h_per_nm_of_width": 88.7, "per_area_of_the_cross_section_per_fOhm_m2": 1.72, "the_bulk's_per_fOhm_m2": 1.91, "over_the_bulk's": 0.902, "quanta_with_the_chemical_potential_shifted_by_eV": {"-0.2": 97.5, "-0.1": 94.3, "+0.1": 83.8, "+0.2": 78.1}, "conductivity_over_the_bulk's_if_all_states_had_one_lifetime": 0.838}}, "density_of_states_at_the_chemical_potential_per_eV_and_atom_of_the_conductor": 1.37, "the_bulk's_density_of_states": 1.43, "work_function_eV": 4.58, "excess_energy_eV_per_atom": 0.126, "excess_energy_per_nominal_surface_J_m2": 2.19}, "PBEsol": {"lengths_scaled_by": 0.9894, "ballistic_conductance_along": {"[1-1-1]": {"in_quanta_of_2e2_over_h_per_nm_of_width": 78.3, "per_area_of_the_cross_section_per_fOhm_m2": 1.54, "the_bulk's_per_fOhm_m2": 1.92, "over_the_bulk's": 0.801, "quanta_with_the_chemical_potential_shifted_by_eV": {"-0.2": 86.3, "-0.1": 83.6, "+0.1": 73.6, "+0.2": 68.6}, "conductivity_over_the_bulk's_if_all_states_had_one_lifetime": 0.684}, "[001]": {"in_quanta_of_2e2_over_h_per_nm_of_width": 89.8, "per_area_of_the_cross_section_per_fOhm_m2": 1.76, "the_bulk's_per_fOhm_m2": 1.98, "over_the_bulk's": 0.892, "quanta_with_the_chemical_potential_shifted_by_eV": {"-0.2": 100.0, "-0.1": 96.8, "+0.1": 83.8, "+0.2": 77.6}, "conductivity_over_the_bulk's_if_all_states_had_one_lifetime": 0.819}}, "density_of_states_at_the_chemical_potential_per_eV_and_atom_of_the_conductor": 1.41, "the_bulk's_density_of_states": 1.44, "work_function_eV": 4.61, "excess_energy_eV_per_atom": 0.129, "excess_energy_per_nominal_surface_J_m2": 2.3}, "RPBE": {"lengths_scaled_by": 1.0061, "ballistic_conductance_along": {"[1-1-1]": {"in_quanta_of_2e2_over_h_per_nm_of_width": 77.6, "per_area_of_the_cross_section_per_fOhm_m2": 1.5, "the_bulk's_per_fOhm_m2": 1.84, "over_the_bulk's": 0.815, "quanta_with_the_chemical_potential_shifted_by_eV": {"-0.2": 82.3, "-0.1": 81.6, "+0.1": 71.8, "+0.2": 66.6}, "conductivity_over_the_bulk's_if_all_states_had_one_lifetime": 0.694}, "[001]": {"in_quanta_of_2e2_over_h_per_nm_of_width": 88.0, "per_area_of_the_cross_section_per_fOhm_m2": 1.7, "the_bulk's_per_fOhm_m2": 1.89, "over_the_bulk's": 0.897, "quanta_with_the_chemical_potential_shifted_by_eV": {"-0.2": 96.4, "-0.1": 94.1, "+0.1": 82.7, "+0.2": 76.1}, "conductivity_over_the_bulk's_if_all_states_had_one_lifetime": 0.831}}, "density_of_states_at_the_chemical_potential_per_eV_and_atom_of_the_conductor": 1.49, "the_bulk's_density_of_states": 1.55, "work_function_eV": 4.36, "excess_energy_eV_per_atom": 0.111, "excess_energy_per_nominal_surface_J_m2": 1.92}, "PBEsol+SOC": {"lengths_scaled_by": 0.9894, "ballistic_conductance_along": {"[1-1-1]": {"in_quanta_of_2e2_over_h_per_nm_of_width": 77.4, "per_area_of_the_cross_section_per_fOhm_m2": 1.52, "the_bulk's_per_fOhm_m2": 1.92, "over_the_bulk's": 0.792, "quanta_with_the_chemical_potential_shifted_by_eV": {"-0.2": 85.4, "-0.1": 83.0, "+0.1": 72.6, "+0.2": 67.5}, "conductivity_over_the_bulk's_if_all_states_had_one_lifetime": 0.676}, "[001]": {"in_quanta_of_2e2_over_h_per_nm_of_width": 89.6, "per_area_of_the_cross_section_per_fOhm_m2": 1.76, "the_bulk's_per_fOhm_m2": 1.97, "over_the_bulk's": 0.891, "quanta_with_the_chemical_potential_shifted_by_eV": {"-0.2": 100.0, "-0.1": 96.7, "+0.1": 83.6, "+0.2": 77.2}, "conductivity_over_the_bulk's_if_all_states_had_one_lifetime": 0.815}}, "density_of_states_at_the_chemical_potential_per_eV_and_atom_of_the_conductor": 1.42, "the_bulk's_density_of_states": 1.45}}, "agreement_on_the_conductance_per_area": {"[1-1-1]": {"range_across_methods_as_percent_of_their_mean": 3, "it_is": "below the bulk's in every method"}, "[001]": {"range_across_methods_as_percent_of_their_mean": 4, "it_is": "below the bulk's in every method"}}, "inside_the_film": {"about": "In r²SCAN. The shares of the conductance along [1-1-1] weigh each state by its projections on the atoms' spheres, which favour d orbitals.", "layers": 17, "spacings_of_the_top_layers_in_the_bulk_and_here_A": [[2.347, 2.241], [2.347, 2.352], [2.347, 2.335]], "percent_of_the_conductance_by_layer_from_the_top": [["Nb", 5.7], ["Nb", 4.6], ["Nb", 5.9], ["Nb", 6.0], ["Nb", 6.2], ["Nb", 6.1], ["Nb", 6.1], ["Nb", 6.2], ["Nb", 6.2], ["Nb", 6.2], ["Nb", 6.1], ["Nb", 6.1], ["Nb", 6.2], ["Nb", 6.0], ["Nb", 5.9], ["Nb", 4.6], ["Nb", 5.7]], "surface_states": {"about": "States with over three quarters of their weight within 5 Å of the outermost atoms. We haven't tested which of them are topological.", "percent_of_the_conductance": 2, "percent_of_the_atoms_that_lie_there": 35}}, "structure_in_r²SCAN": {"repeat_A": [[2.8751, 0.0, 0.0], [-0.9584, 2.7107, 0.0]], "currents'_directions": {"[1-1-1]": [1.0, 0.0, 0.0], "[001]": [0.577, 0.816, 0.0]}, "atoms_A": [["Nb", 0.0, 0.0, 7.671], ["Nb", 0.958, 1.355, 9.913], ["Nb", 0.0, 0.0, 12.265], ["Nb", 0.958, 1.355, 14.6], ["Nb", 0.0, 0.0, 16.937], ["Nb", 0.958, 1.355, 19.283], ["Nb", 0.0, 0.0, 21.618], ["Nb", 0.958, 1.355, 23.961], ["Nb", 0.0, 0.0, 26.3], ["Nb", 0.958, 1.355, 28.639], ["Nb", 0.0, 0.0, 30.982], ["Nb", 0.958, 1.355, 33.317], ["Nb", 0.0, 0.0, 35.663], ["Nb", 0.958, 1.355, 38.0], ["Nb", 0.0, 0.0, 40.335], ["Nb", 0.958, 1.355, 42.687], ["Nb", 0.0, 0.0, 44.929]]}, "notes_on_the_results": {"doubts": ["A start with moments didn't settle or gave no result, so a lower magnetic state may be missed."]}, "run_times": ["r²SCAN relaxation of a bulk crystal, in VASP, 2 runs (1 atoms): 17 to 34 s each on 16 vCPUs (AMD EPYC).", "r²SCAN bands of a bulk crystal, in VASP (1 atoms): 292 s on 16 vCPUs (Intel Xeon).", "PBEsol relaxation of a bulk crystal, in VASP, 2 runs (1 atoms): 4 to 11 s each on 16 vCPUs (AMD EPYC).", "PBEsol bands of a bulk crystal, in VASP (1 atoms): 96 s on 16 vCPUs (AMD EPYC).", "RPBE relaxation of a bulk crystal, in VASP, 2 runs (1 atoms): 6 to 15 s each on 16 vCPUs (AMD EPYC, Intel Xeon).", "RPBE bands of a bulk crystal, in VASP (1 atoms): 129 s on 16 vCPUs (AMD EPYC).", "PBEsol bands with spin–orbit coupling of a bulk crystal, in VASP (1 atoms): 426 s on 16 vCPUs (AMD EPYC).", "PBEsol relaxation of a film, in VASP, 2 runs (17 atoms): 3,419 to 9,624 s each on 16 vCPUs (Intel Xeon).", "r²SCAN relaxation of a film, in VASP (17 atoms): 20,662 s on 16 vCPUs (Intel Xeon).", "r²SCAN single point of a film, in VASP, 3 runs (17 atoms): 16,928 to 26,035 s each on 16 vCPUs (AMD EPYC, Intel Xeon).", "r²SCAN bands of a film, in VASP (17 atoms): 20,024 s on 16 vCPUs (AMD EPYC).", "r²SCAN single point of a bulk crystal, in VASP (1 atoms): 78 s on 16 vCPUs (AMD EPYC).", "PBEsol bands of a film, in VASP (17 atoms): 3,296 s on 16 vCPUs (AMD EPYC).", "PBEsol single point of a bulk crystal, in VASP (1 atoms): 40 s on 16 vCPUs (Intel Xeon).", "RPBE bands of a film, in VASP (17 atoms): 4,152 s on 16 vCPUs (Intel Xeon).", "RPBE single point of a bulk crystal, in VASP (1 atoms): 26 s on 16 vCPUs (AMD EPYC).", "PBEsol bands with spin–orbit coupling of a film, in VASP (17 atoms): 12,659 s on 16 vCPUs (AMD EPYC)."]}